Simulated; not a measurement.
{"formula": "Fr2KPuBr6", "space_group": "Fm-3m", "property": "relaxed structure and formation energy", "method": {"name": "r²SCAN+rVV10", "program": "dft", "known_error": "On compounds of Pa to Cm in our tests, with or without rVV10, it missed over 50 measured formation enthalpies by 0.07 to 0.08 eV per atom and 147 volumes by 2.2% on average."}, "notes": ["DFT took every step of the relaxation. No distortion of lower symmetry was looked for, except any that an order of spins or orbitals brings, so the crystal may be unstable against one.", "The values with spin–orbit coupling rest on a further run, with no atom moved and the spins started along c. All the others leave it out. With Pa to Cm we haven't tested the coupling's effect on the formation energy against measurement, and it can differ much between functionals and between programs.", "The hull is built from a list of measured and predicted phases of these elements, in the same method. Most of those were relaxed by a learned potential and then loosely by DFT, which in a few left the potential's cell as it was.", "The density takes Pu's mass number as 244.", "Our list of phases has no other structure of this formula, so none was compared.", "Nearly all the compounds of Fr from which the hull is built are copies of like elements' compounds, so a missing competing phase is likelier than usual.", "A partly filled 5f shell has several states in r²SCAN, and a calculation can end in one that is up to 0.1 eV per atom above the lowest, with another gap and another ranking of the magnetic orders.", "The moments on plutonium are the spins alone, without the orbital moment, which opposes the spin and is usually as large or larger. The real moments on plutonium, and their order, may be quite different, or they may vanish. With five 5f electrons plutonium's real moment is about 1 μB at most, and with six it is zero, so a larger spin here doesn't mean a larger real moment.", "Francium and plutonium have no stable isotopes, so this crystal is radioactive.", "With spin–orbit coupling a gap in r²SCAN+rVV10 is usually too narrow, so it needn't be nearer the real one than the gap without.", "r²SCAN+rVV10 can choose the wrong magnetic order, or give one to a crystal that really has none."], "caution": "Some of these results are doubtful; see the notes after them.", "structure": {"cell": {"a": 11.805}, "sites": [["Fr", "8c", 0.25, 0.25, 0.25], ["K", "4a", 0, 0, 0], ["Pu", "4b", 0.5, 0.5, 0.5], ["Br", "24e", 0.2593, 0, 0]], "relaxed_in": "r²SCAN+rVV10", "before_relaxation": {"source": "a guess, made by putting other elements into another crystal's structure, with its cell estimated from like compounds, by learned potentials and a fit to DFT's volumes", "space_group": "Fm-3m", "cell": {"a": 12.011}, "sites": [["Fr", "8c", 0.25, 0.25, 0.25], ["K", "4a", 0, 0, 0], ["Pu", "4b", 0.5, 0.5, 0.5], ["Br", "24e", 0.2603, 0, 0]]}}, "values": {"formation_energy_eV_per_atom": -1.993, "energy_above_hull_meV_per_atom": 12, "band_gap_eV": 1.13, "gap_is_direct": true, "least_direct_gap_eV": 1.13, "density_g_per_cm3": 4.88, "volume_Å3_per_atom": 41.13, "magnetic_order": "ferromagnetic", "kind_of_order_is_decided_in_this_method": false, "net_moment_μB_per_formula_unit": 5.0, "formation_energy_with_spin_orbit_eV_per_atom": -1.979, "band_gap_with_spin_orbit_eV": 0.87, "dimensions_of_bonding": 3, "is_polar": false, "nearest_neighbours_Å": {"Pu–Br": 2.84, "K–Br": 3.06, "Fr–Br": 4.18}, "neighbours": {"Fr": "12 Br at 4.18 Å [FrBr₁₂ cuboctahedron]", "K": "6 Br at 3.06 Å [KBr₆ octahedron]", "Pu": "6 Br at 2.84 Å [PuBr₆ octahedron]", "Br": "1 Pu at 2.84 Å, 1 K at 3.06 Å and 4 Fr at 4.18 Å"}, "lowest_mixture_of_other_formulas": [{"formula": "Fr2PuBr5", "space_group": "Pnma", "share_of_atoms": 0.4, "formation_energy_eV_per_atom": -2.004, "structure_is_by_analogy": true}, {"formula": "K2PuBr5", "space_group": "Pnma", "share_of_atoms": 0.4, "formation_energy_eV_per_atom": -2.012, "structure_is_by_analogy": true}, {"formula": "FrBr", "space_group": "Pm-3m", "share_of_atoms": 0.2, "formation_energy_eV_per_atom": -1.992, "structure_is_by_analogy": true}], "energy_above_that_mixture_meV_per_atom": 12}, "notes_on_the_results": {"notes": ["The formation energy is relative to bcc Fr (a calculated form, as the solid has never been made), bcc K, distorted δ-Pu (not its usual form, antiferromagnetic in r²SCAN+rVV10, unlike the real metal) and solid Br₂.", "The relaxed crystal is itself among the listed phases, one built by analogy with a form of Cs₂KCeBr₆.", "The magnetic order is undecided, since the lowest states are too close to rank with confidence. The spins lie 8.3 Å or more apart and hardly couple, so they would be paramagnetic at all but the lowest temperatures.", "A distortion to a lower symmetry strains the crystal by up to 0.3%, which is averaged out in the structure that is given.", "The band gap is direct, at a point near k = (0.54, 0.54, 0.08). Both edges of the gap belong to the majority spin. The valence bands are as high at W, to within 0.01 eV. r²SCAN puts the filled 5f levels of plutonium too high and the empty ones too low, so the real gap may be much wider than r²SCAN's, as it was by 1.5 to 2 eV in our tests of three dioxides. Here k is in the reciprocal axes of the conventional cell."]}, "run_times": {"relaxation_and_ground_state": ["r²SCAN+rVV10 single point, 10 runs (10 atoms, spin-polarised): from 43 s to 70 s (both of those: 3×3×3 k-mesh, light settings) on 4 vCPUs (Intel Xeon), summing to 8.6 min.", "r²SCAN+rVV10 single point, 7 runs (spin-polarised): from 10 s (20 atoms, 3×3×3 k-mesh, light settings) to 75 s (20 atoms, 32 k-points, light settings) on 16 vCPUs, summing to 3.6 min.", "r²SCAN+rVV10 relaxation, 6 runs (spin-polarised): from 42 s (10 atoms, 6×6×6 k-mesh, 2 steps) to 9.2 min (20 atoms, 108 k-points, 5 steps) on 16 vCPUs (Intel Xeon), summing to 25 min.", "r²SCAN+rVV10 single point with band energies, 2 runs (10 atoms, 5×5×5 k-mesh, spin-polarised): 17 s (bands at 37 k-points) and 18 s (bands at 44 k-points) on 16 vCPUs (AMD EPYC).", "r²SCAN+rVV10 single point with band energies (10 atoms, 16 k-points, bands at 15 k-points, spin-polarised): 92 s on 4 vCPUs (Intel Xeon).", "r²SCAN+rVV10+SOC single point with band energies, 2 runs (10 atoms, 16 k-points): 4.7 min (bands at 15 k-points) and 6.8 min (with a search for the band edges over many further k-points) on 16 vCPUs (Intel Xeon).", "Together these used 11 vCPU-hours."]}}